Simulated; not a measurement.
{"title": "Selective deposition: Mo(PhEt)₂ [bis(ethylbenzene)molybdenum] on a layer of the inhibitor aniline on bare W(110)", "layer": {"each_molecule_binds_by": "aniline → C₆H₆N* + ½ H₂", "molecules_in_the_full_cell": 4, "molecules_per_nm2": 2.7, "note": "The layer is taken as given here, whether or not it would form and last at a process's temperature."}, "notation": "A star marks what is bound to the surface, and an inhibitor's group is written as its formula in square brackets.", "series": [{"series": "Selective deposition: Mo(PhEt)₂ [bis(ethylbenzene)molybdenum] on a layer of aniline on each surface", "what_changes": "the surface"}, {"series": "Selective deposition: each precursor on a layer of aniline on bare W(110)", "what_changes": "the precursor"}, {"series": "Selective deposition: Mo(PhEt)₂ [bis(ethylbenzene)molybdenum] on a layer of each inhibitor on bare W(110)", "what_changes": "the inhibitor"}], "method": {"slab": "The slab was cut from the bulk crystal, with 4 atomic layers. The lowest 2 are held at the bulk's places. Its pattern was then repeated in a wider cell. Learned potentials proposed the layer's packing. For this record DFT relaxed all but the 42 held atoms of the slab's 136 (W₈₄C₂₄H₂₄N₄), in a periodic cell of 12.94 by 12.94 Å at 118° (1.48 nm²) that is 30 Å high. Those atoms and that height are the full layer's.", "dft": "Plane-wave PAW DFT, with a cutoff of 510 eV (around which the plane waves fade out), a 2×2 mesh of k-points shifted from Γ by 0.5 and 0.5 of a step, Gaussian smearing of 0.2 eV and a dipole correction. Each gas is one molecule in a box, at the same cutoff. Structures were converged on r²SCAN+rVV10's own forces, to 0.05 eV/Å, or at worst 0.1, unless a doubt says otherwise, by our optimiser, in which a learned potential only chooses the next point. Each energy is then a single point with a search for lower electronic states, magnetic ones included. The values in optB88-vdW and rev-vdW-DF2 are such single points on r²SCAN+rVV10's structures, and not those methods' own minima or saddles. The values on a finer k-mesh are single points on the same structures.", "search": "The structures were proposed by the potential PET-MAD (PET-MAD-S 1.6, learned from r²SCAN without spin), with D3(BJ) added. For binding, the whole precursor was dropped on the layer from up to 32 starts, and the lowest were briefly annealed with the layer. A reaction's own start counts as bound too, unless the potential's way in to it has a hump that would hinder it. A lower start behind such a hump is noted, or listed as a reaction if it binds by over 1.8 eV. Each search's energies count from the lowest, in DFT, of a few forms of the layer alone, among them any lower one that it had itself made. These reactions were searched, unless a note says otherwise: the sort that is fastest on the clean face and up to two others, at the roomiest places that the layer leaves, and the likeliest of a few sorts of attack on the inhibitor. For each, the precursor was lowered into the layer from up to 32 starts, held with its bonds half made, and annealed. The lowest structures were climbed to saddles, or scanned along those bonds. Where the top was low, the precursor was also drawn back out by stages, to look for a higher point on its way in. DFT then converged the best path's top and its products, but didn't follow the path between them. A saddle has a negative curvature in DFT along the reacting bonds, and may have soft unstable motions besides. Where none was reached, the top is a structure that springs held, without the springs' energy, which can lie above or below the true saddle. Where the way in has a top too, the values are for the one whose free energy at 500 K is estimated to be higher, and each rate takes whichever is higher by its own method and temperature. A second learned potential also annealed some of the best structures, and its structure is used where DFT found that clearly lower. A lower pose or path, or another reaction altogether, may exist.", "states": "All of these are r²SCAN+rVV10's, unless a key names another method. An atom's number is its place in the cell, and a bonded neighbour is any atom within about 1.3 times the sum of the covalent radii, which at a saddle can be a mere contact. Energies count from the surface before the step, with any arriving gas far away. The dipole is the whole cell's, and is positive where its positive end is on top. The room above a site is the mean distance to the inhibitors' nearest heavy atom from points 1.5, 3 and 4.5 Å above it, each counted up to 6 Å. Positions are those of the precursor and the atoms that hold it, with the vacuum along +z.", "rates": "Rates are by transition-state theory, from each named method's energies on r²SCAN+rVV10's structures, with a value for each temperature. The spread is the range of the methods' logarithms. rev-vdW-DF2 and optB88-vdW are close kin, so their agreement shows little. Gases are ideal, with their translation, rigid rotation, symmetry number and spin. Estimated vibrations come from a rule of ours, which turns a gas's rigid motions into soft vibrations and is fitted to calculated ones, so their prefactors are only typical ones. On 919 calculated states, most of them outside that fit, it misses the free energy's thermal part by 12% on average (about 13-fold in a rate at 280 °C), and by far more with bulky ligands, so it's shifted to match a like calculated state where there is one. For a bulky precursor that is bonded or reacting on an insulator's layer, that shift instead comes from fits of ours to how tightly its structure is held, made on about 4,000 calculated states. With each face left out in turn, they miss those states' thermal part by 5% on average (about threefold in a rate at 250 °C). They're less sure in the most crowded states, and at a top that is no saddle. On a conductor's layer the same fits are used, and are less sure, since they were made on insulators. They're corrected there by half of their mean miss on the clean face, for that precursor or else for others. Every site is taken to cover 0.2 nm², to match the calculated one, to ignore its neighbours and to trap each molecule that strikes it while it's empty. Desorption follows from that by detailed balance. “At once” marks a constant over kT/h, about 10¹³ s⁻¹, where this theory fails and no spread is given. A reaction's rate is how fast an unreacted site is converted for good, if that were its only reaction. A product can fall back until its by-product leaves, or until a further step uses it up, which is assumed to take a second. Only the time that a site spends unreacted is counted, so a rate can exceed that step's. An H atom that splits off an arriving molecule on a metal is assumed not to return. The rate includes the wait for a molecule, so it can't exceed the collisions, and methods that all reach that limit may still differ on the barrier. Tunnelling, other conformers and a weakly bound molecule's free gliding are left out, so the spread isn't the whole error. These are single steps on an ideal face, and not rates of growth."}, "known_errors": ["This method's transition states missed our check against measurements: r²SCAN+rVV10 put 18 of 19, mostly of small molecules on silicon and metals, lower against the gas than experiments do, and was off by 0.38 eV on average (76% of their mean size, or 3.7 decades in a rate at 250 °C), and rev-vdW-DF2 by 0.30 eV (59%). A second check judged r²SCAN+rVV10's mean errors by pass marks that we fixed beforehand. Its measurements are mostly of small molecules, and its desorptions mostly of weakly bound ones, near 200 K. The 55 free-energy barriers to desorption from metals were 22% off, mostly too high, which passes, but is no better than guessing one value for all (rev-vdW-DF2 was 30% off, mostly too low, and misses). Without Au and Ag r²SCAN+rVV10's error is 32%, which would miss. The 31 on bare oxides and graphite were 18% off, which passes (rev-vdW-DF2 was 29% off, and misses). The 20 prefactors of desorption were 1.5 decades off, mostly too high, which only just passes, but is no better than guessing one value for all. The 16 free-energy barriers to a first reaction on metals were 26% off, mostly too low, which misses (rev-vdW-DF2 was 26% off, mostly too low, and misses). The 14 free-energy barriers to a layer's decomposition on metals were 51% off, mostly too high, which misses, and is no better than guessing one value for all (rev-vdW-DF2 was 50% off, and misses). The worst was four times too high, in a perfect layer that left its fragments no free site, and 3 more layers gave no value. The 10 chances that a precursor reacts at a collision were 4.2 decades off, too high in 8, which misses, and is no better than guessing one value for all (rev-vdW-DF2 was 4.0 decades off, too high in 8, and misses). About half of those references are our estimates from the dose that saturates a face, whereas the calculation is for its best site. The 12 chances that H₂ or CH₄ reacts at a collision with a metal were 1.6 decades off, too high in 12, which passes (rev-vdW-DF2 was 1.0 decades off, too high in 10, and passes). The 43 full layers' densities were 27% off, which misses. On metals the outcome was right for 42 of 43 molecules that react on heating, and 18 of 27 that leave whole, which misses. Another 5 of its slowest cases hadn't ended. No rate was checked for a precursor of Mo, Ru or Hf, on a native oxide, or for any precursor on a layer.", "The layer is one packing in a small periodic cell, on an ideal slab, and a missing molecule repeats in every cell. A real layer has a range of gaps, and boundaries and dirt, and can spread aside to make room. A co-reactant can also change it, as by hydrolysing a silane's remaining ligands. So these numbers don't say whether a real film grows. No barrier in a layer has been checked against a measurement.", "Forty cases on layers were searched again, from another seed and with twice the effort. In r²SCAN+rVV10, 76 bound states moved by 0.06 eV on average (5% of the binding), and three were lower by 0.2 to 0.9 eV. 126 reactions' tops moved by 0.15 eV (13% of their mean distance from the gas's level): 12 were lower by 0.2 to 1.3 eV, and 14 higher by 0.2 to 1.0. So the fastest rate at 250 °C moved over a hundredfold on 17 of 75 faces. Both searches share their potentials and their rules for sites, and can miss the same path.", "Outside the rates, energies are electronic ones, extrapolated to no smearing, with no zero-point, thermal or entropy terms and no spin–orbit coupling. They hold for this slab and coverage, and the slab's size wasn't varied for this case.", "These are calculated steps on ideal slabs, and no forecast of whether or where a film grows, even where the methods agree. A rule that we built on such steps called 22 of 50 published cases of selective deposition rightly (44%), where always saying “no selectivity” gets 25."], "on_the_full_layer": {"doubts": ["Some of these results are doubtful; see the notes after them."], "the_layer_alone": {"room_above_the_roomiest_site_Å": 2.6, "work_function_eV": 3.13, "dipole_e_Å": 1.58}, "binding": {"value": {"quantity": "adsorption energy of the whole precursor, which is negative where it binds", "eV": {"r²SCAN+rVV10": -0.99, "optB88-vdW": -1.17, "rev-vdW-DF2": -0.85, "r²SCAN+rVV10 on a finer k-mesh": -0.99}, "agreement": "The slab's 3 methods with dispersion agree on the sign, and span 0.32 eV, or 32% of r²SCAN+rVV10's value."}, "held_by": "no bond or hydrogen bond, going by distances", "shortest_distances_Å": {"its H to an inhibitor's H": 2.03}, "height_of_its_Mo_above_the_undisturbed_layer's_highest_heavy_atom_Å": 1.5, "bader_charge_of_the_bound_molecule_e": 0.06}, "reactions": [{"sort": "scission of one of its C–H bonds", "equation": "Mo(PhEt)₂ → C₁₆H₁₉Mo* + H*, by C–H scission", "outcome": "DFT converged a saddle, which in the learned potential leads from the whole precursor to the products. On the way in between the inhibitors, the potential found no hump that lay above both its own top of the reaction and a level 1.1 eV under the gas.", "values": [{"quantity": "energy of the saddle, from the layer and the gas apart", "eV": {"r²SCAN+rVV10": 0.2, "optB88-vdW": 0.28, "rev-vdW-DF2": 0.42, "r²SCAN+rVV10 on a finer k-mesh": 0.17}, "agreement": "The slab's 3 methods with dispersion agree on the sign, and span 0.22 eV, or 110% of r²SCAN+rVV10's value."}, {"quantity": "barrier, from the bound precursor to the saddle", "eV": {"r²SCAN+rVV10": 1.19, "optB88-vdW": 1.45, "rev-vdW-DF2": 1.27, "r²SCAN+rVV10 on a finer k-mesh": 1.16}, "agreement": "The slab's 3 methods with dispersion span 0.26 eV, or 22% of r²SCAN+rVV10's value."}, {"quantity": "that top less the same reaction's on the clean face, each from its own reactants apart, in its own cell and at its own best site, which needn't be the same one", "eV": {"r²SCAN+rVV10": 4.52, "optB88-vdW": 3.71, "rev-vdW-DF2": 4.13}, "agreement": "The slab's 3 methods with dispersion agree on the sign, and span 0.81 eV, or 18% of r²SCAN+rVV10's value."}, {"quantity": "reaction energy with all the products on the surface, from the layer and the gas apart", "eV": {"r²SCAN+rVV10": -0.86, "optB88-vdW": -0.7, "rev-vdW-DF2": -0.54, "r²SCAN+rVV10 on a finer k-mesh": -0.89}, "agreement": "The slab's 3 methods with dispersion agree on the sign, and span 0.32 eV, or 37% of r²SCAN+rVV10's value."}], "states": [{"state": "the reaction's top", "energy_eV": 0.2, "lengths_Å": {"C138–H146": 1.4, "H146–W76": 2.68, "C138–W77": 2.49}, "height_of_its_Mo_above_the_undisturbed_layer's_highest_heavy_atom_Å": 2.1, "bonded_neighbours_Å": {"W76": "10 W at 2.63 to 3.19", "W77": "H146 1.83, N98 2.27, C138 2.49, 10 W at 2.72 to 3.26", "C138": "H147 1.09, H148 1.11, H146 1.40, C139 1.53, W77 2.49", "H146": "C138 1.40, W77 1.83, W73 2.16"}, "bader_charges_e": {"W76": 0.1, "W77": 0.43, "C138": -0.2, "H146": -0.13}, "work_function_eV": 2.87, "dipole_e_Å": 1.78}, {"state": "the products on the surface", "energy_eV": -0.86, "lengths_Å": {"C138–H146": 2.7, "H146–W76": 3.65, "C138–W77": 2.27}, "height_of_its_Mo_above_the_undisturbed_layer's_highest_heavy_atom_Å": 2.0, "bonded_neighbours_Å": {"W76": "H148 2.07, C138 2.53, 10 W at 2.66 to 3.18", "W77": "H146 1.92, C138 2.27, N98 2.30, 10 W at 2.68 to 3.28", "C138": "H147 1.10, H148 1.14, C139 1.55, W77 2.27, W76 2.53", "H146": "W73 1.89, W77 1.92, W74 2.00"}, "bader_charges_e": {"W76": 0.21, "W77": 0.64, "C138": -0.35, "H146": -0.48}, "work_function_eV": 2.91, "dipole_e_Å": 1.75}], "positions_Å": {"the reaction's top": "W73 7.51 3.27 12.68; W76 10.27 1.68 12.59; W77 10.01 4.37 12.86; Mo137 9.21 2.43 19.57; C138 10.11 3.13 15.01; C139 9.27 3.34 16.27; C140 10.00 2.85 17.48; C141 10.14 1.46 17.75; C142 10.86 1.01 18.88; C143 11.44 1.94 19.77; C144 11.32 3.33 19.51; C145 10.61 3.78 18.37; H146 9.06 3.49 14.16; H147 11.10 3.55 15.17; H148 10.23 2.03 14.87; H149 8.30 2.83 16.17; H150 9.05 4.40 16.40; H151 9.67 0.73 17.09; H152 10.94 -0.06 19.08; H153 11.96 1.60 20.66; H154 11.75 4.05 20.19; H155 10.52 4.84 18.17; C156 4.64 2.46 18.23; C157 6.14 2.53 17.96; C158 6.95 2.50 19.23; C159 7.29 1.25 19.83; C160 7.99 1.20 21.05; C161 8.38 2.41 21.69; C162 8.06 3.65 21.10; C163 7.34 3.70 19.88; H164 4.07 2.50 17.30; H165 4.38 1.53 18.75; H166 4.31 3.30 18.85; H167 6.37 3.46 17.42; H168 6.44 1.69 17.32; H169 7.00 0.33 19.32; H170 8.25 0.25 21.49; H171 8.94 2.37 22.62; H172 8.37 4.58 21.58; H173 7.11 4.65 19.42"}}], "not_searched": ["No attack on the inhibitor was searched, since none of the usual sorts suits it and this precursor."], "rates": {"celsius": [150, 250, 350], "gas_pressure_Pa": 10, "log10_collisions_with_a_site_per_second": [4.2, 4.1, 4.1], "the_whole_molecule": {"vibrations": "estimated", "entropy_of_adsorption_J_per_mol_K_at_250_C_and_1_bar": -202, "desorption": {"log10_prefactor_per_second_at_250_C": 18.4, "arrhenius_activation_energy_eV_at_250_C": {"r²SCAN+rVV10": 0.87, "rev-vdW-DF2": 0.74, "optB88-vdW": 1.06}, "log10_rate_constant_per_second": {"r²SCAN+rVV10": [8.0, 10.0, 11.4], "rev-vdW-DF2": [9.7, 11.4, 12.5], "optB88-vdW": [5.8, 8.3, 9.9], "spread": [3.9, 3.1, 2.6]}}, "log10_share_of_sites_taken_if_it_did_not_react": {"r²SCAN+rVV10": [-3.8, -5.9, -7.3], "rev-vdW-DF2": [-5.5, -7.2, -8.4], "optB88-vdW": [-1.7, -4.2, -5.8], "spread": [3.8, 3.0, 2.6]}}, "reactions": [{"equation": "Mo(PhEt)₂ → C₁₆H₁₉Mo* + H*, by C–H scission", "note": "By r²SCAN+rVV10 at 150 °C its H could return within a second, so its rate holds only if that H is carried off.", "vibrations": "estimated", "over_its_transition_state_from_the_bound_molecule": {"log10_prefactor_per_second_at_250_C": 12.5, "arrhenius_activation_energy_eV_at_250_C": {"r²SCAN+rVV10": 0.96, "rev-vdW-DF2": 1.05, "optB88-vdW": 1.22}, "log10_rate_constant_per_second": {"r²SCAN+rVV10": [1.0, 3.2, 4.7], "rev-vdW-DF2": [0.0, 2.4, 4.0], "optB88-vdW": [-2.0, 0.7, 2.6], "spread": [3.0, 2.5, 2.1]}}, "log10_reverse_rate_constant_per_second": {"r²SCAN+rVV10": [0.5, 2.9, 4.5], "rev-vdW-DF2": [1.7, 3.9, 5.3], "optB88-vdW": [1.5, 3.7, 5.2], "spread": [1.2, 1.0, 0.8]}, "log10_chance_that_a_colliding_molecule_reacts_before_it_leaves": {"r²SCAN+rVV10": [-7.0, -6.8, -6.6], "rev-vdW-DF2": [-9.6, -8.9, -8.4], "optB88-vdW": [-7.9, -7.5, -7.3], "spread": [2.6, 2.1, 1.8]}, "log10_rate_per_site_per_second": {"r²SCAN+rVV10": [-2.8, -2.7, -2.6], "rev-vdW-DF2": [-5.4, -4.8, -4.4], "optB88-vdW": [-3.7, -3.4, -3.2], "spread": [2.6, 2.1, 1.8]}}]}, "notes_on_the_results": {"doubts": ["The relaxation of the free precursor ran out of steps, with a largest force of 0.04 eV/Å."]}}, "on_the_layer_with_one_molecule_missing": {"doubts": ["Some of these results are doubtful; see the notes after them."], "the_layer_alone": {"room_above_the_roomiest_site_Å": 4.0, "work_function_eV": 3.25, "dipole_e_Å": 1.47}, "binding": {"doubts": ["Some of these results are doubtful; see the notes after them."], "value": {"quantity": "adsorption energy of the whole precursor, which is negative where it binds", "eV": {"r²SCAN+rVV10": -1.06, "optB88-vdW": -1.2, "rev-vdW-DF2": -0.91, "r²SCAN+rVV10 on a finer k-mesh": -1.06}, "agreement": "The slab's 3 methods with dispersion agree on the sign, and span 0.29 eV, or 27% of r²SCAN+rVV10's value."}, "held_by": "no bond or hydrogen bond, going by distances", "shortest_distances_Å": {"its H to the face's W": 2.92}, "height_of_its_Mo_above_the_undisturbed_layer's_highest_heavy_atom_Å": 3.2, "bader_charge_of_the_bound_molecule_e": 0.02, "notes_on_the_results": {"doubts": ["The bound precursor comes within 2.9 Å of its periodic image, so its energy includes that contact."]}}, "reactions": [{"sort": "scission of one of its C–H bonds", "equation": "Mo(PhEt)₂ → C₁₆H₁₉Mo* + H*, by C–H scission", "outcome": "DFT converged a saddle, which in the learned potential leads from the whole precursor to the products. On the way in between the inhibitors, the potential found no hump that lay above both its own top of the reaction and a level 1.1 eV under the gas.", "values": [{"quantity": "energy of the saddle, from the layer and the gas apart", "eV": {"r²SCAN+rVV10": -0.81, "optB88-vdW": -0.56, "rev-vdW-DF2": -0.51, "r²SCAN+rVV10 on a finer k-mesh": -0.79}, "agreement": "The slab's 3 methods with dispersion agree on the sign, and span 0.30 eV, or 37% of r²SCAN+rVV10's value."}, {"quantity": "barrier, from the bound precursor to the saddle", "eV": {"r²SCAN+rVV10": 0.25, "optB88-vdW": 0.64, "rev-vdW-DF2": 0.41, "r²SCAN+rVV10 on a finer k-mesh": 0.27}, "agreement": "The slab's 3 methods with dispersion span 0.39 eV, or 156% of r²SCAN+rVV10's value."}, {"quantity": "that top less the same reaction's on the clean face, each from its own reactants apart, in its own cell and at its own best site, which needn't be the same one", "eV": {"r²SCAN+rVV10": 3.5, "optB88-vdW": 2.87, "rev-vdW-DF2": 3.2}, "agreement": "The slab's 3 methods with dispersion agree on the sign, and span 0.63 eV, or 18% of r²SCAN+rVV10's value."}, {"quantity": "reaction energy with all the products on the surface, from the layer and the gas apart", "eV": {"r²SCAN+rVV10": -1.83, "optB88-vdW": -1.54, "rev-vdW-DF2": -1.45, "r²SCAN+rVV10 on a finer k-mesh": -1.82}, "agreement": "The slab's 3 methods with dispersion agree on the sign, and span 0.38 eV, or 21% of r²SCAN+rVV10's value."}], "states": [{"state": "the reaction's top", "energy_eV": -0.81, "lengths_Å": {"C129–H139": 1.41, "H139–W78": 1.86, "C129–W66": 2.56}, "height_of_its_Mo_above_the_undisturbed_layer's_highest_heavy_atom_Å": 1.6, "bonded_neighbours_Å": {"W66": "C130 2.44, C129 2.56, 10 W at 2.70 to 3.25", "W78": "H139 1.86, C129 2.23, 10 W at 2.69 to 3.20", "C129": "C128 1.45, C130 1.49, W78 2.23, W66 2.56, Mo124 2.48", "H139": "W78 1.86"}, "bader_charges_e": {"W66": 0.37, "W78": 0.25, "C129": -0.4, "H139": -0.1}, "work_function_eV": 2.84, "dipole_e_Å": 1.81}, {"state": "the products on the surface", "energy_eV": -1.83, "lengths_Å": {"C129–H139": 4.57, "H139–W78": 4.17, "C129–W66": 2.54}, "height_of_its_Mo_above_the_undisturbed_layer's_highest_heavy_atom_Å": 1.6, "bonded_neighbours_Å": {"W66": "C130 2.45, C129 2.54, 10 W at 2.70 to 3.23", "W78": "C129 2.16, 10 W at 2.68 to 3.19", "C129": "C128 1.44, C130 1.49, W78 2.16, W66 2.54, Mo124 2.48", "H139": "W77 1.88, W73 1.99, W76 2.13"}, "bader_charges_e": {"W66": 0.36, "W78": 0.34, "C129": -0.48, "H139": -0.49}, "work_function_eV": 2.84, "dipole_e_Å": 1.82}], "positions_Å": {"the reaction's top": "W66 -0.62 8.20 12.82; W78 -3.09 7.11 12.64; W82 -0.43 5.52 12.58; Mo124 -1.90 5.89 16.70; C125 -2.03 10.42 18.07; C126 -2.30 8.92 18.19; C127 -1.80 8.13 17.01; C128 -2.63 7.88 15.88; C129 -2.15 7.27 14.66; C130 -0.79 6.66 14.70; C131 -0.02 6.81 15.93; C132 -0.48 7.62 17.00; H133 -2.33 10.94 18.98; H134 -0.97 10.61 17.90; H135 -2.59 10.85 17.23; H136 -3.38 8.75 18.29; H137 -1.83 8.53 19.09; H138 -3.64 8.28 15.90; H139 -2.97 6.20 14.25; H140 -0.90 5.49 14.46; H141 0.99 6.42 15.99; H142 0.16 7.77 17.86; C143 -5.96 4.66 18.91; C144 -5.01 5.71 18.33; C145 -3.68 5.11 17.96; C146 -3.55 4.31 16.79; C147 -2.34 3.62 16.52; C148 -1.22 3.79 17.35; C149 -1.30 4.68 18.46; C150 -2.55 5.28 18.79; H151 -6.92 5.11 19.17; H152 -6.14 3.87 18.19; H153 -5.53 4.21 19.81; H154 -4.85 6.52 19.05; H155 -5.47 6.15 17.44; H156 -4.39 4.17 16.12; H157 -2.28 3.05 15.60; H158 -0.29 3.27 17.14; H159 -0.44 4.84 19.10; H160 -2.63 5.92 19.66"}}], "not_searched": ["No further reaction was searched, since in the learned potential the precursor reacts freely with the face itself."], "rates": {"celsius": [150, 250, 350], "gas_pressure_Pa": 10, "log10_collisions_with_a_site_per_second": [4.2, 4.1, 4.1], "the_whole_molecule": {"vibrations": "estimated", "entropy_of_adsorption_J_per_mol_K_at_250_C_and_1_bar": -202, "desorption": {"log10_prefactor_per_second_at_250_C": 18.4, "arrhenius_activation_energy_eV_at_250_C": {"r²SCAN+rVV10": 0.95, "rev-vdW-DF2": 0.8, "optB88-vdW": 1.09}, "log10_rate_constant_per_second": {"r²SCAN+rVV10": [7.1, 9.3, 10.8], "rev-vdW-DF2": [8.9, 10.7, 12.0], "optB88-vdW": [5.5, 8.0, 9.6], "spread": [3.4, 2.7, 2.4]}}, "log10_share_of_sites_taken_if_it_did_not_react": {"r²SCAN+rVV10": [-3.0, -5.2, -6.7], "rev-vdW-DF2": [-4.7, -6.6, -7.9], "optB88-vdW": [-1.3, -3.9, -5.6], "spread": [3.4, 2.7, 2.3]}}, "reactions": [{"equation": "Mo(PhEt)₂ → C₁₆H₁₉Mo* + H*, by C–H scission", "note": "By r²SCAN+rVV10 at 250 °C its H could return within a second, so its rate holds only if that H is carried off.", "vibrations": "estimated", "over_its_transition_state_from_the_bound_molecule": {"log10_prefactor_per_second_at_250_C": 11.9, "arrhenius_activation_energy_eV_at_250_C": {"rev-vdW-DF2": 0.13, "optB88-vdW": 0.37}, "log10_rate_constant_per_second": {"r²SCAN+rVV10": [12.2, 12.1, 12.1], "rev-vdW-DF2": [10.3, 10.6, 10.8], "optB88-vdW": [7.6, 8.4, 8.9], "spread": [4.6, 3.7, 3.2]}}, "log10_reverse_rate_constant_per_second": {"r²SCAN+rVV10": [0.9, 3.2, 4.7], "rev-vdW-DF2": [1.9, 3.9, 5.3], "optB88-vdW": [1.5, 3.6, 5.1], "spread": [1.0, 0.7, 0.6]}, "log10_chance_that_a_colliding_molecule_reacts_before_it_leaves": {"r²SCAN+rVV10": [0.0, 0.0, 0.0], "rev-vdW-DF2": [0.0, -0.4, -1.2], "optB88-vdW": [0.0, -0.1, -0.8], "spread": [0.0, 0.4, 1.2]}, "log10_rate_per_site_per_second": {"r²SCAN+rVV10": [4.2, 4.1, 4.1], "rev-vdW-DF2": [4.1, 3.7, 2.9], "optB88-vdW": [4.2, 4.0, 3.3], "spread": [0.1, 0.4, 1.2]}}]}, "notes_on_the_results": {"doubts": ["The relaxation of the free precursor ran out of steps, with a largest force of 0.04 eV/Å."]}}, "run_times": ["annealing of the layer with the learned potential PET-MAD and D3(BJ), 2 runs (123 to 136 atoms): 211 to 296 s each on 16 vCPUs (AMD EPYC, Intel Xeon).", "search for the precursor's poses on the layer with the learned potential PET-MAD and D3(BJ), 2 runs (160 to 173 atoms): 603 to 935 s each on 16 vCPUs (Intel Xeon).", "search for the precursor's reaction in the layer with the learned potential PET-MAD and D3(BJ), 2 runs (160 to 173 atoms): 2,127 to 2,812 s each on 16 vCPUs (AMD EPYC, Intel Xeon).", "r²SCAN+rVV10 relaxation of a molecule in the DFT code, with the learned potential PET-MAD choosing the steps, 2 runs (37 atoms): 326 to 359 s each on 16 vCPUs (AMD EPYC).", "r²SCAN+rVV10 single point of a molecule in the DFT code, with a search for lower electronic states, 2 runs (37 atoms): 54 to 69 s each on 16 vCPUs (AMD EPYC).", "r²SCAN+rVV10 relaxation, with the learned potential PET-MAD choosing the steps, 12 runs (123 to 173 atoms): 40 to 749 s each on 16 vCPUs (AMD EPYC, Intel Xeon).", "anneals by molecular dynamics, and relaxations with a learned potential, and not DFT, 6 runs (160 to 173 atoms): 149 to 187 s each on one shared H100.", "r²SCAN+rVV10 single point, with a search for lower electronic states, 8 runs (123 to 173 atoms): 919 to 2,046 s each on 16 vCPUs (AMD EPYC, Intel Xeon).", "r²SCAN+rVV10 search for a saddle in the DFT code, with the learned potential PET-MAD choosing the steps, 3 runs (160 to 173 atoms): 964 to 2,610 s each on 16 vCPUs (Intel Xeon).", "rev-vdW-DF2 single point, with a search for lower electronic states, 8 runs (123 to 173 atoms): 456 to 1,832 s each on 16 vCPUs (AMD EPYC, Intel Xeon).", "optB88-vdW single point, with a search for lower electronic states, 8 runs (123 to 173 atoms): 535 to 2,172 s each on 16 vCPUs (AMD EPYC, Intel Xeon).", "r²SCAN+rVV10 single point, with a search for lower electronic states, 5 runs (123 to 160 atoms): 850 to 1,048 s each on 32 vCPUs (AMD EPYC).", "rev-vdW-DF2 single point of a molecule in the DFT code, with a search for lower electronic states (37 atoms): 45 s on 16 vCPUs (Intel Xeon).", "optB88-vdW single point of a molecule in the DFT code, with a search for lower electronic states (37 atoms): 25 s on 16 vCPUs (AMD EPYC).", "r²SCAN+rVV10 single point, with a search for lower electronic states, 3 runs (173 atoms): 922 to 1,248 s each on 60 vCPUs (AMD EPYC)."]}